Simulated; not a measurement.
{"formula": "C16H12N2O5", "space_group": "P-1", "property": "orbital make-up of the electronic states", "method": {"name": "r²SCAN+rVV10, with Löwdin's projections of the states", "program": "our DFT code", "known_error": "In our tests on 61 crystals, our DFT code and VASP agreed within 0.05 eV on a centre and 1 point on a share nine times in ten, but another choice of orbitals often changes a share by 10 to 60% of itself, and typically moves a centre by 0.1 eV, or by 0.3 for an early metal's d and 0.7 for a metal's p."}, "notes": ["Our DFT code projects the states on free atoms' orbitals, made orthogonal by Löwdin's method, and our own script averages over energy, so counts and shares are approximate.", "A shell's centre is the mean energy of the middle 80% of its filled states, over all its element's atoms, and its marks are the means around their 10% and 90% points. Its count includes its share of the bonds, so a formally empty shell has one too.", "Energies are from the valence-band top, and states are counted down to −12 eV. A shell may have gaps between its marks, so its centre is a mean and needn't be a level. Weight in a distant band can pull a mark far out, and the centre too.", "The shares of the highest filled and the lowest empty state are means over any states that are degenerate with them. Those within 0.3 eV can differ, since a flatter band nearby can outweigh that state.", "The rest of the states lies in shells that aren't named, such as most elements' outer s, or in no orbital, as between the atoms."], "caution": "Some of these results are doubtful; see the notes after them.", "structure": {"cell": {"a": 6.97, "b": 7.568, "c": 13.054, "alpha": 96.34, "beta": 102.7, "gamma": 96.17}, "sites": [["C", "2i", 0.0194, 0.1225, 0.333], ["C", "2i", 0.0394, 0.7689, 0.0134], ["C", "2i", 0.0731, 0.9671, 0.3734], ["C", "2i", 0.0723, 0.672, 0.9239], ["C", "2i", 0.0792, 0.1563, 0.6157], ["C", "2i", 0.0897, 0.4236, 0.1496], ["C", "2i", 0.1487, 0.2273, 0.9671], ["C", "2i", 0.1776, 0.848, 0.6947], ["C", "2i", 0.2424, 0.3981, 0.5687], ["C", "2i", 0.2777, 0.1279, 0.641], ["C", "2i", 0.2813, 0.4225, 0.1332], ["C", "2i", 0.3088, 0.3248, 0.0413], ["C", "2i", 0.329, 0.9736, 0.6806], ["C", "2i", 0.4006, 0.277, 0.6075], ["C", "2i", 0.4193, 0.6244, 0.3103], ["C", "2i", 0.4582, 0.5217, 0.2132], ["H", "2i", 0.0659, 0.6382, 0.4616], ["H", "2i", 0.0629, 0.4991, 0.2194], ["H", "2i", 0.136, 0.2218, 0.3233], ["H", "2i", 0.1675, 0.152, 0.8952], ["H", "2i", 0.2203, 0.6705, 0.9116], ["H", "2i", 0.2276, 0.9491, 0.3993], ["H", "2i", 0.2145, 0.7255, 0.7252], ["H", "2i", 0.318, 0.7219, 0.2871], ["H", "2i", 0.3397, 0.5295, 0.3496], ["H", "2i", 0.4567, 0.3259, 0.028], ["H", "2i", 0.4616, 0.6945, 0.5066], ["H", "2i", 0.4825, 0.9492, 0.6998], ["O", "2i", 0.1822, 0.9794, 0.1593], ["O", "2i", 0.274, 0.5372, 0.53], ["O", "2i", 0.3776, 0.8349, 0.0839], ["O", "2i", 0.3738, 0.4852, 0.7985], ["O", "2i", 0.4643, 0.2066, 0.5168], ["N", "2i", 0.0641, 0.3195, 0.5748], ["N", "2i", 0.2121, 0.8686, 0.0909]], "relaxed_in": "r²SCAN+rVV10", "starting_structure": "a measured one from the Crystallography Open Database"}, "values": {"filled_shells": {"C 2p": {"electrons_per_atom": 2.6, "centre_eV": -5.29, "lower_mark_eV": -9.6, "upper_mark_eV": -1.5}, "H 1s": {"electrons_per_atom": 0.6, "centre_eV": -6.25, "lower_mark_eV": -10.1, "upper_mark_eV": -3.5}, "O 2p": {"electrons_per_atom": 4.5, "centre_eV": -4.18, "lower_mark_eV": -8.7, "upper_mark_eV": -1.4}, "N 2p": {"electrons_per_atom": 2.7, "centre_eV": -7.15, "lower_mark_eV": -10.2, "upper_mark_eV": -1.8}}, "shares_within_0.3_eV_of_the_valence_band_top_percent": {"C 2p": 74, "N 2p": 17, "O 2p": 8, "the rest": 1}, "shares_within_0.3_eV_of_the_conduction_band_bottom_percent": {"O 2p": 40, "C 2p": 38, "N 2p": 19, "H 1s": 1, "the rest": 2}, "shares_of_the_highest_filled_state_percent": {"C 2p": 73, "N 2p": 17, "O 2p": 9, "the rest": 1}, "shares_of_the_lowest_empty_state_percent": {"C 2p": 41, "O 2p": 38, "N 2p": 17, "H 1s": 1, "the rest": 3}}, "ground_state": {"method": "r²SCAN+rVV10", "program": "our DFT code", "energy_above_hull_meV_per_atom": 318, "magnetic_order": "none"}, "notes_on_the_results": {"notes": ["What a shell has below the lowest energy that is counted, as in the 2s bands of N, O and F, is left out, so its count can be short. That limit may run through a band here, so the marks and centres of H 1s and N 2p may depend on it.", "The remaining notes are on the crystal's structure and ground state.", "In our tests on crystals of molecules, so narrow a gap in r²SCAN+rVV10 was typically 25 to 40% narrower than HSE06's, which may itself be too narrow."]}, "run_times": {"this_property": ["Our DFT code, r²SCAN+rVV10 single point with density of states (70 atoms, 48 k-points, 360-point k-mesh for the density of states): 5.0 min on 16 vCPUs (Intel Xeon)."]}}